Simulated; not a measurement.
{"formula": "Sc2HfRu3", "space_group": "P-3m1", "property": "Bader charges", "method": {"name": "r²SCAN, with Bader's analysis of the density", "program": "our DFT code", "known_error": "In our tests on over 100 crystals, our DFT code's and VASP's mean charges of an element differed by 0.01 e in the median, and by about 0.3 e at most, in perchlorates, where our DFT code's match a calculation with all the electrons."}, "notes": ["Sites are numbered by element in the order of the structure's list, and are given only where an element's atoms differ by 0.05 e or more.", "A Bader charge is not an oxidation state: in a salt it's usually smaller, and in an alloy it also counts how the atoms share the space.", "Our own script averages the atoms' charges, and gives any maximum of the density on a bond between two like atoms of a non-metal or metalloid to those atoms.", "Electrons between the atoms, as in an electride, count as an atom's unless the density has a maximum there.", "The values leave out spin–orbit coupling."], "structure": {"cell": {"a": 4.531, "c": 11.085}, "sites": [["Sc", "1a", 0, 0, 0], ["Sc", "1b", 0, 0, 0.5], ["Sc", "2d", "1/3", "2/3", 0.1639], ["Hf", "2d", "1/3", "2/3", 0.6679], ["Ru", "2c", 0, 0, 0.2523], ["Ru", "2d", "1/3", "2/3", 0.4169], ["Ru", "2d", "1/3", "2/3", 0.9143]], "relaxed_in": "r²SCAN", "starting_structure": "a calculated one from the Alexandria database"}, "values": {"mean_charges_e": {"Sc": 1.5, "Hf": 1.48, "Ru": -1.49}, "charges_of_unlike_sites_e": {"Ru1": -1.47, "Ru2": -1.46, "Ru3": -1.55}, "mean_basin_volumes_Å3": {"Sc": 9.9, "Hf": 13.2, "Ru": 21.8}}, "ground_state": {"method": "r²SCAN", "program": "our DFT code", "energy_above_hull_meV_per_atom": 1, "magnetic_order": "none"}, "run_times": {"this_property": ["Our DFT code, r²SCAN single point with Bader charges (12 atoms, 605 k-points): 40 s on 4 vCPUs (AMD EPYC)."]}}